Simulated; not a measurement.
{"formula": "NpOBr", "space_group": "P4/nmm", "property": "magnetic ground state among collinear orders", "method": {"name": "r²SCAN+rVV10", "program": "dft", "known_error": "On compounds of Ce, Yb and the actinides in our tests, it told rightly whether a magnet has a net moment or is an antiferromagnet in 29 of 41, and gave moments to 30 of 43 that have no magnetic order."}, "notes": ["The moments are spins alone, and a site's is that within a sphere whose radius is about 0.4 of its atom's shortest bond.", "The values with spin–orbit coupling rest on a further run, with no atom moved and the spins started along c. All the others leave it out. A small change in an actinide's spin doesn't show that the coupling matters little.", "A partly filled 5f shell has several states in r²SCAN, and a calculation can end in one that is up to 0.1 eV per atom above the lowest, with another gap and another ranking of the magnetic orders.", "The moments on neptunium are the spins alone, without the orbital moment, which opposes the spin and is usually as large or larger. The real moments on neptunium, and their order, may be quite different, or they may vanish.", "r²SCAN puts the filled 5f levels of neptunium too high and the empty ones too low, so the real gap may be much wider than r²SCAN's, as it was by 1.5 to 2 eV in our tests of three dioxides.", "With spin–orbit coupling a gap in r²SCAN+rVV10 is usually too narrow, so it needn't be nearer the real one than the gap without."], "caution": "Some of these results are doubtful; see the notes after them.", "structure": {"origin_choice": 2, "cell": {"a": 4.091, "c": 7.086}, "sites": [["Np", "2c", 0.25, 0.25, 0.1604], ["O", "2a", 0.75, 0.25, 0], ["Br", "2c", 0.25, 0.25, 0.6387]], "relaxed_in": "r²SCAN+rVV10", "starting_structure": "a calculated one from the Alexandria database"}, "values": {"magnetic_order": "antiferromagnetic", "kind_of_order_is_decided_in_this_method": false, "net_moment_μB_per_formula_unit": 0.0, "site_moments_μB": {"Np": [3.36, -3.36]}, "with_spin_orbit": {"sizes_of_spin_moments_μB": {"Np": 3.23}}, "without_it_on_the_same_k_points": {"sizes_of_spin_moments_μB": {"Np": 3.36}}, "list_of_orders_from_another_structure_or_filling": [{"order": "spins opposed in half of the Np–Np pairs at 3.68 Å, half at 4.09 Å, half at 5.61 Å and all at 7.09 Å", "energy_meV_per_magnetic_atom": -417}, {"order": "the ground state's order (spins opposed in half of the Np–Np pairs at 3.68 Å, half at 4.09 Å, half at 5.61 Å and none at 7.09 Å)", "energy_meV_per_magnetic_atom": -417}, {"order": "spins opposed in half of the Np–Np pairs at 3.68 Å, half at 4.09 Å, half at 5.61 Å and half at 7.09 Å", "energy_meV_per_magnetic_atom": -417}, {"order": "spins opposed in half of the Np–Np pairs at 3.68 Å, all at 4.09 Å, half at 5.61 Å and all at 7.09 Å", "energy_meV_per_magnetic_atom": -202}, {"order": "parallel spins", "energy_meV_per_magnetic_atom": 0}]}, "ground_state": {"method": "r²SCAN+rVV10", "program": "dft", "energy_above_hull_meV_per_atom": 0}, "notes_on_the_results": {"notes": ["By their coarse meshes of k-points, the list's energies can be several meV off.", "The crystal's relaxation moved far from the starting structure.", "The crystal's strongest bonds, judged by their lengths, formed layers before its relaxation, and now form a three-dimensional network.", "The magnetic order is undecided, since the states that were compared may fill their orbitals differently. The values are for the one that ends lowest. Spins are opposed in half of the Np–Np pairs at 3.68 Å and in half at 4.09 Å. The spins form alternating (102) layers, 2.7 Å apart. The pairs that Br bridges at over 140° are Np–Br–Np at 7.09 Å (180°), all parallel.", "This is the lowest state, but for one that is told of below, found from 18 collinear starts. The list's distances and energies, per Np, are from rougher runs with fewer k-points, on the structure to which parallel spins first relaxed. With the full k-points, this state lies 121 meV per Np below parallel spins. The order that is lowest in the list has no final run to set against this one, so the pattern of the opposed spins is in doubt. Relaxing the crystal in its magnetic order failed or led to another order, so its structure is not its own minimum. The list leaves out further states, from −202 up. In the list, the state at 0 is a metal.", "The starting structure's symmetry leaves electrons in a partly filled degenerate level, which this order's lower symmetry splits. Parallel spins weren't found with it split alike, so the difference between the two isn't a coupling of spins alone.", "Spin–orbit coupling, which the search of orders leaves out, splits an f shell's levels by itself, so the real crystal may gain nothing by distorting.", "An earlier run with moments ended about 12 meV per atom below the ground state that is given, in a state of the electrons that the final runs didn't find again. So the crystal's energy is probably too high by about that, and the differences between its magnetic orders are in doubt.", "The list is from before parallel spins gained 297 meV per Np, so its differences hold much of that gain, and aren't couplings of the spins."]}}